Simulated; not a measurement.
{"material": "amorphous SiO₂/largely crystalline HfO₂ with an oxide layer of 50% Ta and 50% Tl", "family": "dipole layers between amorphous silica and largely crystalline hafnia", "design": {"dopant": "Tl", "codopant": "Ta", "share": 50}, "added_cations_1e14_per_cm2": {"Ta": 3.63, "Tl": 3.63}, "method": "Learned potentials made this structure. NEP89 quenched the two films, and PET-MAD relaxed them, and then, with every mass set to 25 u, melted the middle of the stack at 5000 K, held it at 3200 K for 4.5 ps, cooled it to 1400 K in 9 ps and then to 100 K, and relaxed it. r²SCAN at 500 eV (PAW, Γ point, dipole correction) then relaxed it for up to 12 steps, towards 0.12 eV/Å. Atoms tagged 0 stayed where the potentials put them, and those tagged 2 moved as one body. The undoped stacks' and crystalline oxides' values were calculated beforehand in the DFT code, with the same PAW files. A threshold shift is the vacuum step of a blank, which is the same stack with a layer of HfO₂, less this stack's.", "check_against_measurements": "This method missed its check: for six elements, differences between mean shifts were 0.32 V off, where 0.25 was allowed and predicting no change gives 0.44. That supports a large change's direction, and not its size. The other quantities are unchecked. No measured shift was compared for Tl.", "limits": "There is no silicon channel, gate metal or fixed charge, and the layer was put at the interface by hand. The potentials have no explicit long-range electrostatics. PET-MAD's energies favour large dipoles more than r²SCAN's do, so it probably exaggerates differences between layers. The slab's free faces can set its gap. The melt's height is fixed by an assumed volume for each oxide, which the added thickness mostly repeats.", "note": "This is one small glass. Its step scatters from glass to glass by 0.6 to 1.2 V, depending on the layer, so only the mean of many is a prediction. A state's shares are as the DFT code divides it among the atoms, and another division would give other shares.", "zero_of_the_shifts": "The blank only adds HfO₂ to HfO₂, which should shift nothing, yet its vacuum step lies 0.26 ± 0.05 V from that of the stack with no layer, for an unknown cause. So the zero of these shifts is unsure by about that much, and those from the blank were mostly more negative than the measured ones.", "threshold_shift_of_all_cells_V": {"mean": -0.627, "standard_error": 0.073, "cells": 128, "mean_from_the_stack_with_no_layer": -0.362}, "r2SCAN": {"vacuum_step_hafnia_less_silica_eV": -2.158, "slab_gap_eV": 3.1, "highest_filled_state_shares": {"Si": 0.04, "O": 0.96, "Hf": 0.0, "Ta": 0.0, "Tl": 0.0}, "lowest_empty_state_shares": {"Si": 0.0, "O": 0.33, "Hf": 0.1, "Ta": 0.54, "Tl": 0.03}, "threshold_shift_V": 0.74, "largest_force_left_eV_per_angstrom": 0.083, "dopants": {"Ta": {"effective_coordination_number": 4.74, "oxygen_bond_angstrom": 1.922, "share_of_its_oxygens_on_Si": 0.32, "share_of_its_oxygens_on_Hf": 0.53}, "Tl": {"effective_coordination_number": 4.62, "oxygen_bond_angstrom": 2.796, "share_of_its_oxygens_on_Si": 0.62, "share_of_its_oxygens_on_Hf": 0.29}}, "Si_O_Si_bridges": 43, "oxygens_on_one_Si": 11, "O_O_bonds": 0}, "structure_from_the_learned_potentials": {"cell_angstrom": [10.5, 10.5, 30.0], "elements": "Si O O Si Si Si Si O O Si Si O Si O O O O O O Si O O Si O O O O Si O Si O Si O O O O O O Si O O O Si O Si O Si Si O Si O Si Si O O Si O O O O O O O Si O Si O O O O O O O O O Hf Hf Hf O O O Hf O Hf O Hf O Hf Hf Hf O O O Hf O O Hf Hf O O Hf Hf O O O Hf O O Hf O O Hf O O O O O Hf Hf O O Hf O O Hf O O Hf Hf O O O O O O O O O O O Hf O O O O O Ta O Tl O O O Ta O Tl Tl O O O Tl Ta O O Ta", "tags": "00011000001101010111011001100101111101110100111110001101111001001010101012121222221222212211211211212121112211121121212211221222211121121121112211111111111111111111", "positions_angstrom": [[0.76, 0.581, 6.166], [4.452, 4.374, 8.332], [8.65, 3.185, 7.055], [4.309, 2.132, 11.254], [9.098, 4.66, 10.811], [4.683, 7.5, 6.866], [5.706, 1.906, 6.259], [0.191, 9.733, 6.873], [2.17, 0.05, 5.514], [8.631, 1.666, 6.466], [6.849, 7.008, 11.038], [5.217, 7.322, 10.545], [9.533, 9.768, 8.015], [10.061, 7.006, 18.939], [4.379, 6.017, 6.253], [7.365, 2.594, 13.597], [1.183, 1.844, 7.091], [2.633, 9.053, 13.127], [6.472, 7.575, 15.981], [8.422, 2.288, 14.795], [5.341, 3.475, 5.994], [5.457, 9.799, 9.352], [7.451, 2.163, 12.027], [3.704, 10.429, 7.769], [3.813, 7.754, 8.222], [3.591, 0.987, 12.225], [0.08, 5.218, 11.391], [9.352, 4.511, 7.659], [2.787, 3.875, 6.355], [2.637, 7.479, 13.583], [4.206, 8.718, 5.875], [7.492, 6.682, 16.86], [10.161, 9.85, 9.499], [5.066, 9.656, 14.229], [7.622, 1.912, 16.2], [7.612, 9.068, 13.709], [7.197, 1.58, 5.716], [7.511, 8.525, 11.146], [3.215, 4.303, 9.519], [7.964, 5.681, 11.371], [8.646, 0.603, 7.709], [8.556, 3.157, 11.33], [1.56, 3.396, 7.303], [2.054, 3.38, 8.848], [4.511, 8.436, 9.633], [1.386, 7.25, 14.648], [1.332, 6.242, 11.067], [2.843, 10.036, 11.83], [3.41, 9.14, 10.619], [7.62, 7.162, 8.014], [9.89, 1.242, 5.473], [4.726, 0.668, 8.799], [8.132, 9.526, 12.233], [3.702, 3.648, 10.989], [8.622, 8.436, 8.011], [0.248, 9.27, 10.877], [7.196, 6.701, 9.437], [3.92, 1.506, 9.838], [5.887, 2.345, 11.524], [9.582, 4.357, 9.255], [0.354, 4.46, 7.024], [0.786, 7.732, 10.662], [4.675, 0.869, 5.539], [4.265, 4.461, 6.708], [9.732, 9.301, 12.129], [3.661, 10.243, 6.144], [2.402, 5.659, 9.961], [8.454, 5.859, 7.43], [2.258, 6.437, 12.403], [5.608, 1.663, 7.876], [7.802, 0.593, 11.867], [6.298, 7.531, 7.127], [9.353, 4.569, 18.647], [6.545, 1.597, 24.525], [7.56, 8.532, 20.646], [5.106, 1.596, 22.999], [6.001, 1.36, 19.02], [10.362, 5.091, 22.995], [6.219, 10.344, 22.712], [8.989, 5.09, 24.463], [3.693, 6.851, 22.52], [10.357, 1.595, 22.996], [3.274, 3.698, 15.743], [5.104, 8.597, 23.005], [3.691, 10.349, 22.517], [7.692, 10.344, 24.097], [8.951, 3.335, 22.512], [3.452, 6.85, 20.434], [7.695, 6.843, 24.097], [7.695, 3.34, 24.095], [6.959, 3.204, 18.751], [6.286, 6.924, 12.696], [3.733, 8.601, 24.477], [0.783, 5.292, 19.132], [7.455, 5.159, 20.431], [8.945, 6.845, 22.512], [3.396, 10.339, 20.405], [8.664, 10.353, 20.394], [1.293, 8.596, 24.524], [10.066, 5.087, 20.892], [2.442, 6.845, 24.101], [8.724, 3.294, 20.28], [6.228, 3.344, 22.704], [10.138, 1.693, 20.783], [10.091, 10.279, 18.952], [3.245, 3.46, 20.482], [0.978, 3.343, 22.704], [6.55, 5.092, 24.525], [8.432, 3.532, 17.18], [2.34, 8.611, 20.737], [4.744, 10.094, 18.907], [2.444, 3.343, 24.098], [4.636, 1.744, 17.457], [2.245, 1.61, 20.426], [0.971, 6.845, 22.711], [4.852, 8.556, 20.911], [0.969, 10.346, 22.711], [8.72, 6.803, 20.398], [2.44, 10.346, 24.101], [8.985, 8.595, 24.467], [4.921, 6.862, 18.934], [6.068, 8.584, 19.288], [3.735, 1.596, 24.473], [3.7, 3.342, 22.516], [5.951, 5.076, 19.089], [6.22, 6.846, 22.713], [1.298, 5.093, 24.524], [10.356, 8.596, 22.997], [5.111, 5.093, 23.0], [6.976, 5.137, 17.055], [9.154, 3.684, 15.329], [10.079, 8.604, 20.895], [8.941, 10.346, 22.51], [4.804, 5.048, 20.858], [4.796, 1.641, 20.66], [6.545, 8.594, 24.527], [9.592, 2.217, 18.387], [7.244, 10.261, 18.794], [1.292, 1.599, 24.526], [7.558, 1.575, 20.545], [0.882, 8.583, 19.259], [1.71, 3.425, 18.876], [3.738, 5.094, 24.469], [8.985, 1.59, 24.47], [7.437, 7.171, 18.438], [2.226, 5.151, 20.717], [3.165, 2.893, 17.305], [1.352, 10.392, 11.332], [4.911, 4.656, 13.686], [0.795, 8.461, 17.103], [4.208, 3.956, 18.7], [2.014, 10.281, 18.864], [0.793, 1.396, 18.956], [1.653, 1.666, 17.191], [1.014, 2.41, 13.835], [8.79, 10.016, 16.111], [0.967, 5.449, 17.007], [2.092, 6.895, 18.94], [9.516, 1.192, 14.407], [3.379, 9.957, 16.11], [5.932, 8.104, 14.167], [4.061, 7.143, 14.264], [8.959, 6.76, 16.159], [0.37, 6.955, 16.193]]}, "structure_after_r2SCAN": {"cell_angstrom": [10.5, 10.5, 30.0], "elements": "Si O O Si Si Si Si O O Si Si O Si O O O O O O Si O O Si O O O O Si O Si O Si O O O O O O Si O O O Si O Si O Si Si O Si O Si Si O O Si O O O O O O O Si O Si O O O O O O O O O Hf Hf Hf O O O Hf O Hf O Hf O Hf Hf Hf O O O Hf O O Hf Hf O O Hf Hf O O O Hf O O Hf O O Hf O O O O O Hf Hf O O Hf O O Hf O O Hf Hf O O O O O O O O O O O Hf O O O O O Ta O Tl O O O Ta O Tl Tl O O O Tl Ta O O Ta", "tags": "00011000001101010111011001100101111101110100111110001101111001001010101012121222221222212211211211212121112211121121212211221222211121121121112211111111111111111111", "positions_angstrom": [[0.76, 0.581, 6.166], [4.452, 4.374, 8.332], [8.65, 3.185, 7.055], [4.367, 2.177, 11.241], [9.152, 4.734, 10.806], [4.683, 7.5, 6.866], [5.706, 1.906, 6.259], [0.191, 9.733, 6.873], [2.17, 0.05, 5.514], [8.631, 1.666, 6.466], [6.92, 7.094, 11.032], [5.269, 7.381, 10.565], [9.533, 9.768, 8.015], [10.429, 7.423, 18.683], [4.379, 6.017, 6.253], [7.395, 2.679, 13.611], [1.183, 1.844, 7.091], [2.684, 9.154, 13.09], [6.646, 7.912, 15.958], [8.568, 2.55, 14.745], [5.341, 3.475, 5.994], [5.486, 9.805, 9.326], [7.5, 2.234, 12.048], [3.704, 10.429, 7.769], [3.813, 7.754, 8.222], [3.641, 1.052, 12.224], [0.151, 5.273, 11.364], [9.352, 4.511, 7.659], [2.787, 3.875, 6.355], [2.732, 7.585, 13.548], [4.206, 8.718, 5.875], [7.743, 7.024, 16.745], [10.181, 9.875, 9.486], [5.189, 9.81, 13.985], [7.918, 2.2, 16.234], [7.738, 9.182, 13.676], [7.197, 1.58, 5.716], [7.602, 8.61, 11.099], [3.223, 4.312, 9.498], [8.046, 5.767, 11.377], [8.646, 0.603, 7.709], [8.635, 3.234, 11.383], [1.56, 3.396, 7.303], [2.054, 3.38, 8.848], [4.54, 8.45, 9.615], [1.474, 7.428, 14.596], [1.41, 6.298, 11.06], [2.912, 10.106, 11.786], [3.447, 9.172, 10.598], [7.62, 7.162, 8.014], [9.89, 1.242, 5.473], [4.726, 0.668, 8.799], [8.228, 9.61, 12.189], [3.737, 3.672, 10.959], [8.622, 8.436, 8.011], [0.322, 9.318, 10.842], [7.216, 6.71, 9.444], [3.949, 1.509, 9.853], [5.951, 2.379, 11.496], [9.582, 4.357, 9.255], [0.354, 4.46, 7.024], [0.858, 7.783, 10.65], [4.675, 0.869, 5.539], [4.265, 4.461, 6.708], [9.832, 9.392, 12.112], [3.661, 10.243, 6.144], [2.446, 5.685, 9.948], [8.454, 5.859, 7.43], [2.352, 6.516, 12.385], [5.608, 1.663, 7.876], [7.908, 0.684, 11.85], [6.298, 7.531, 7.127], [9.65, 5.014, 18.52], [6.907, 2.015, 24.371], [7.933, 8.92, 20.485], [5.469, 2.014, 22.845], [6.38, 1.746, 18.825], [10.725, 5.509, 22.841], [6.582, 10.763, 22.558], [9.352, 5.508, 24.309], [4.056, 7.269, 22.366], [10.719, 2.013, 22.842], [3.644, 4.104, 15.585], [5.467, 9.015, 22.851], [4.054, 10.767, 22.362], [8.055, 10.762, 23.943], [9.314, 3.754, 22.358], [3.81, 7.259, 20.288], [8.057, 7.261, 23.943], [8.058, 3.758, 23.941], [7.311, 3.619, 18.653], [6.401, 7.045, 12.694], [4.096, 9.019, 24.323], [1.151, 5.677, 19.015], [7.808, 5.574, 20.336], [9.308, 7.264, 22.358], [3.781, 10.759, 20.241], [9.033, 10.743, 20.228], [1.655, 9.014, 24.37], [10.433, 5.53, 20.739], [2.805, 7.264, 23.947], [9.066, 3.688, 20.134], [6.59, 3.762, 22.55], [10.505, 2.111, 20.651], [10.47, 10.704, 18.801], [3.612, 3.864, 20.338], [1.341, 3.761, 22.55], [6.913, 5.51, 24.371], [8.75, 3.92, 17.06], [2.718, 9.027, 20.569], [5.125, 10.499, 18.744], [2.806, 3.761, 23.944], [4.965, 2.176, 17.326], [2.605, 2.011, 20.313], [1.334, 7.263, 22.557], [5.224, 8.99, 20.76], [1.332, 10.764, 22.556], [9.093, 7.19, 20.202], [2.802, 10.765, 23.947], [9.348, 9.014, 24.313], [5.275, 7.265, 18.822], [6.433, 8.983, 19.139], [4.098, 2.014, 24.319], [4.063, 3.76, 22.362], [6.312, 5.477, 18.981], [6.582, 7.264, 22.559], [1.661, 5.511, 24.37], [10.719, 9.014, 22.843], [5.474, 5.511, 22.846], [7.244, 5.484, 16.932], [9.25, 3.998, 15.147], [10.454, 8.983, 20.715], [9.304, 10.764, 22.356], [5.162, 5.441, 20.723], [5.171, 2.056, 20.484], [6.908, 9.013, 24.373], [9.954, 2.667, 18.29], [7.629, 10.641, 18.632], [1.655, 2.017, 24.372], [7.923, 1.954, 20.381], [1.269, 9.007, 19.084], [2.068, 3.826, 18.783], [4.101, 5.512, 24.315], [9.348, 2.008, 24.316], [7.772, 7.503, 18.326], [2.597, 5.56, 20.596], [3.513, 3.334, 17.156], [1.425, 10.468, 11.257], [5.007, 4.827, 13.462], [1.221, 8.867, 16.949], [4.54, 4.406, 18.548], [2.401, 10.702, 18.712], [1.173, 1.818, 18.832], [1.987, 2.11, 17.076], [0.754, 2.409, 12.697], [9.117, 10.263, 15.91], [1.299, 5.762, 16.925], [2.444, 7.281, 18.811], [9.653, 1.474, 14.279], [3.464, 10.449, 15.799], [6.03, 8.261, 14.116], [4.17, 7.299, 14.228], [9.198, 7.092, 16.044], [0.604, 7.294, 16.232]]}, "run_times": ["melt and quench of 2 cells with the learned potential PET-MAD, 64 runs (164 atoms): 2,117 to 5,622 s each on 4 vCPUs (AMD EPYC, Intel Xeon).", "r²SCAN relaxation, 128 runs (164 atoms): 115 to 777 s each on 16 vCPUs (AMD EPYC, Intel Xeon).", "HSE06 single point, 4 runs (164 atoms): 643 to 810 s each on 16 vCPUs (AMD EPYC)."]}